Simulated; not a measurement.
{"material": "amorphous SiO₂/largely crystalline HfO₂ with an oxide layer of 50% Eu and 50% Lu, at 10.9×10¹⁴ cations/cm²", "family": "thinner and thicker dipole layers between amorphous silica and largely crystalline hafnia", "design": {"dopant": "Eu", "codopant": "Lu", "share": 50, "cations": 12}, "added_cations_1e14_per_cm2": {"Eu": 5.44, "Lu": 5.44}, "method": "Learned potentials made this structure. NEP89 quenched the two films, and PET-MAD relaxed them, and then, with every mass set to 25 u, melted the middle of the stack at 5000 K, held it at 3200 K for 4.5 ps, cooled it to 1400 K in 9 ps and then to 100 K, and relaxed it. r²SCAN in VASP at 420 eV (PAW, Γ point, dipole correction) then relaxed it for up to 12 steps, towards 0.12 eV/Å. Atoms tagged 0 stayed where the potentials put them, and those tagged 2 moved as one body. A threshold shift is the vacuum step of a blank, which is the same stack with a layer of HfO₂, less this stack's. The learned potential is poor for open 4f shells, so it melted Y in place of Eu, and only the DFT relaxation tells the two apart. There Eu is trivalent, with its 4f electrons held in the core, so their levels are left out of the gap. Our DFT code has no PAW file of Eu, Gd or Yb with 4f in the core, so VASP calculated these cells. The undoped ones are our DFT code's. The blank's layer has as many cations as this one. What HSE06 adds to the blank is taken from a blank with eight. No cell was tested for whether bonds still join the silica to the hafnia.", "check_against_measurements": "At this dose the method failed its check. With La, Al and Y, mean shifts from the blank were 0.37 V off, where predicting no shift gives 0.29, though the three came out in the measured order. From the stack with no layer, which wasn't the check's zero, they were 0.20 V off. The measured values were interpolated or scaled from other doses, and the other elements and quantities are unchecked at this one. No measured shift was compared for Eu. No measured shift was compared for Lu.", "limits": "There is no silicon channel, gate metal or fixed charge, and the layer was put at the interface by hand. The potentials have no explicit long-range electrostatics. PET-MAD's energies favour large dipoles more than r²SCAN's do, so it probably exaggerates differences between layers. The slab's free faces can set its gap. The melt's height is fixed by an assumed volume for each oxide, which the added thickness mostly repeats.", "note": "This is one small glass. Its step scatters from glass to glass by 0.6 to 1.2 V, depending on the layer, so only the mean of many is a prediction. A state's shares are of its weight inside VASP's PAW spheres, and another division would give other shares.", "zero_of_the_shifts": "The blank only adds HfO₂ to HfO₂, which should shift nothing, yet its vacuum step lies 0.41 ± 0.05 V from that of the stack with no layer, for an unknown cause. So the zero of these shifts is unsure by about that much, and those from the blank were mostly more negative than the measured ones.", "threshold_shift_of_all_cells_V": {"mean": -0.545, "standard_error": 0.083, "cells": 128, "mean_from_the_stack_with_no_layer": -0.135}, "r2SCAN": {"vacuum_step_hafnia_less_silica_eV": -0.683, "slab_gap_eV": 3.783, "highest_filled_state_shares": {"O": 0.87, "Si": 0.0, "Hf": 0.01, "Lu": 0.11, "Eu": 0.02}, "lowest_empty_state_shares": {"O": 0.23, "Si": 0.0, "Hf": 0.76, "Lu": 0.01, "Eu": 0.0}, "threshold_shift_V": -1.2, "largest_force_left_eV_per_angstrom": 0.315, "dopants": {"Eu": {"effective_coordination_number": 5.69, "oxygen_bond_angstrom": 2.357, "share_of_its_oxygens_on_Si": 0.38, "share_of_its_oxygens_on_Hf": 0.54}, "Lu": {"effective_coordination_number": 4.73, "oxygen_bond_angstrom": 2.16, "share_of_its_oxygens_on_Si": 0.44, "share_of_its_oxygens_on_Hf": 0.44}}, "Si_O_Si_bridges": 41, "oxygens_on_one_Si": 14, "O_O_bonds": 0}, "structure_from_the_learned_potentials": {"cell_angstrom": [10.5, 10.5, 31.0], "elements": "O O O Si O O O Si Si Si O O O O Si O O O O O O O O O O Si Si O O O Si Si O Si O O Si O O O Si Si Si O Si O O Si O O O O O O O O Si O Si O O Si Si O Si O Si Si O Si O O O Hf O O Hf O O Hf O O O Hf O O Hf Hf Hf O O Hf Hf O O O Hf Hf O O O O O O O Hf O Hf Hf Hf O O O O O O O Hf O O Hf O O Hf O Hf O O O Hf Hf O Hf O O O O O O O O Hf Hf O Lu O O O O O O O Lu O Eu O O O Lu Eu O Eu O O Eu O Lu O Eu Eu Lu O Lu O", "tags": "100111011010110110000010100110101110001000001010011100100010110000110111221221111112122221112211212222122111121212221111221121111111212112222121111111111111111111111111111111", "positions_angstrom": [[8.276, 3.439, 14.226], [8.244, 7.063, 5.382], [1.873, 1.411, 7.201], [2.982, 7.066, 11.717], [3.024, 6.022, 12.91], [8.483, 5.424, 12.475], [1.326, 9.439, 7.47], [7.303, 5.077, 11.376], [0.183, 3.094, 9.565], [7.905, 9.722, 8.678], [7.064, 3.514, 11.184], [9.821, 8.393, 6.66], [7.113, 5.769, 14.899], [3.966, 3.66, 10.916], [4.308, 3.884, 6.59], [2.1, 0.74, 11.896], [2.877, 7.68, 16.184], [9.495, 9.501, 9.007], [7.973, 9.884, 5.467], [5.726, 4.216, 5.867], [7.394, 2.097, 5.734], [3.8, 10.243, 7.696], [1.55, 3.076, 13.196], [7.485, 3.846, 7.784], [7.534, 5.697, 9.847], [7.238, 3.66, 6.171], [0.405, 1.994, 6.951], [1.792, 3.446, 9.398], [4.469, 7.639, 11.363], [1.698, 5.361, 7.937], [5.649, 7.346, 12.446], [2.68, 9.256, 8.318], [2.395, 6.288, 10.382], [1.649, 9.749, 11.349], [0.15, 2.346, 10.993], [7.784, 0.582, 7.797], [1.443, 4.853, 6.407], [3.001, 4.612, 5.896], [4.36, 4.427, 15.178], [8.394, 4.509, 5.392], [8.338, 4.94, 8.642], [3.43, 1.327, 7.591], [1.965, 6.646, 8.876], [0.536, 7.417, 8.933], [6.92, 9.752, 11.556], [4.382, 4.26, 8.194], [9.608, 4.29, 9.517], [0.031, 8.687, 8.063], [7.431, 8.528, 7.639], [2.243, 9.679, 9.84], [2.166, 8.428, 12.113], [8.153, 0.148, 12.102], [0.649, 3.451, 6.314], [0.347, 5.81, 5.603], [6.943, 9.876, 9.937], [4.195, 2.248, 6.503], [9.213, 5.822, 5.918], [9.158, 5.789, 7.545], [3.214, 4.169, 16.359], [9.852, 1.128, 6.07], [3.555, 5.328, 17.438], [0.973, 1.861, 12.3], [8.248, 0.815, 6.243], [3.086, 7.684, 8.258], [8.273, 8.459, 6.224], [10.147, 2.132, 8.346], [9.582, 10.307, 12.826], [3.432, 3.485, 9.404], [3.798, 1.894, 9.063], [8.322, 5.08, 14.068], [0.048, 9.756, 11.621], [6.009, 5.771, 12.157], [9.156, 0.927, 23.342], [5.232, 9.764, 24.043], [3.305, 2.648, 16.856], [3.958, 2.621, 25.24], [5.431, 6.085, 23.73], [10.304, 0.612, 19.443], [9.449, 7.736, 22.902], [2.692, 3.596, 21.164], [10.142, 5.355, 17.969], [6.247, 5.448, 17.651], [9.498, 7.954, 16.773], [2.852, 7.647, 24.987], [4.04, 3.735, 19.531], [1.064, 4.297, 23.547], [5.325, 2.551, 23.7], [7.786, 0.885, 24.878], [0.394, 6.294, 23.53], [1.158, 6.538, 21.668], [5.432, 9.478, 22.003], [6.654, 0.298, 21.285], [2.612, 4.3, 24.85], [3.413, 9.602, 25.435], [8.927, 3.754, 23.028], [6.388, 4.938, 20.13], [10.493, 2.496, 23.807], [1.583, 0.622, 20.551], [6.031, 8.033, 24.532], [6.88, 5.872, 25.228], [3.818, 4.204, 23.204], [6.346, 4.27, 23.323], [1.571, 7.167, 18.636], [8.746, 9.406, 24.84], [1.157, 8.242, 24.077], [6.044, 9.27, 18.258], [1.135, 2.277, 21.769], [4.116, 1.728, 18.745], [7.689, 4.037, 21.372], [8.007, 7.506, 24.402], [4.613, 7.682, 18.36], [9.154, 2.554, 25.36], [5.762, 0.453, 19.467], [1.481, 2.63, 25.412], [1.582, 6.056, 25.291], [1.136, 0.638, 23.872], [7.083, 6.765, 22.629], [4.68, 5.692, 19.207], [8.462, 3.123, 19.752], [3.744, 6.186, 20.846], [10.243, 9.735, 23.279], [3.885, 7.674, 23.329], [0.969, 9.574, 21.705], [0.266, 6.056, 19.796], [6.169, 10.442, 25.618], [2.831, 8.684, 18.004], [8.31, 9.671, 21.592], [8.992, 5.72, 20.849], [2.796, 9.486, 19.921], [9.84, 9.412, 18.375], [8.162, 7.69, 21.081], [0.24, 2.1, 16.469], [7.918, 4.198, 24.725], [9.709, 7.955, 19.724], [6.449, 0.823, 23.314], [2.045, 1.529, 18.685], [9.686, 5.461, 14.958], [6.679, 2.637, 25.208], [9.31, 5.93, 24.738], [3.835, 0.825, 23.364], [4.037, 5.913, 25.249], [6.956, 3.651, 18.421], [2.711, 1.021, 25.011], [3.408, 1.735, 20.769], [10.464, 3.349, 14.868], [1.743, 4.529, 15.71], [9.354, 9.408, 14.094], [6.52, 8.167, 16.525], [5.188, 7.901, 13.912], [5.76, 2.401, 17.544], [5.1, 2.5, 13.344], [6.86, 8.209, 19.684], [4.77, 10.202, 14.089], [6.441, 2.411, 21.538], [10.406, 2.808, 18.534], [6.977, 8.213, 12.021], [8.025, 10.058, 17.749], [5.552, 10.471, 12.033], [7.984, 9.454, 15.673], [4.922, 6.693, 15.933], [1.099, 9.644, 17.368], [0.959, 6.589, 16.467], [4.071, 10.329, 17.574], [3.025, 0.407, 14.718], [5.552, 2.11, 11.314], [8.224, 3.698, 16.984], [2.032, 0.891, 16.439], [10.319, 1.236, 13.296], [8.24, 6.099, 16.841], [6.348, 2.673, 15.244], [2.746, 8.002, 21.457], [6.493, 0.47, 15.122], [3.513, 4.027, 13.152], [1.224, 4.234, 19.933]]}, "structure_after_r2SCAN": {"cell_angstrom": [10.5, 10.5, 31.0], "elements": "O O O Si O O O Si Si Si O O O O Si O O O O O O O O O O Si Si O O O Si Si O Si O O Si O O O Si Si Si O Si O O Si O O O O O O O O Si O Si O O Si Si O Si O Si Si O Si O O O Hf O O Hf O O Hf O O O Hf O O Hf Hf Hf O O Hf Hf O O O Hf Hf O O O O O O O Hf O Hf Hf Hf O O O O O O O Hf O O Hf O O Hf O Hf O O O Hf Hf O Hf O O O O O O O O Hf Hf O Lu O O O O O O O Lu O Eu O O O Lu Eu O Eu O O Eu O Lu O Eu Eu Lu O Lu O", "tags": "100111011010110110000010100110101110001000001010011100100010110000110111221221111112122221112211212222122111121212221111221121111111212112222121111111111111111111111111111111", "positions_angstrom": [[8.486, 3.196, 14.055], [8.244, 7.063, 5.382], [1.873, 1.411, 7.201], [3.057, 6.976, 11.706], [3.073, 5.924, 12.896], [8.574, 5.224, 12.339], [1.326, 9.439, 7.47], [7.343, 4.923, 11.296], [0.185, 3.091, 9.564], [7.905, 9.722, 8.678], [7.058, 3.387, 11.011], [9.821, 8.393, 6.66], [7.253, 5.452, 14.766], [3.973, 3.636, 10.9], [4.308, 3.884, 6.59], [2.181, 0.715, 11.824], [3.111, 7.494, 16.039], [9.495, 9.501, 9.007], [7.973, 9.884, 5.467], [5.726, 4.216, 5.867], [7.394, 2.097, 5.734], [3.8, 10.243, 7.696], [1.624, 3.0, 13.136], [7.485, 3.846, 7.784], [7.518, 5.675, 9.824], [7.238, 3.66, 6.171], [0.405, 1.994, 6.951], [1.791, 3.444, 9.372], [4.553, 7.456, 11.256], [1.698, 5.361, 7.937], [5.75, 7.182, 12.323], [2.68, 9.256, 8.318], [2.371, 6.266, 10.381], [1.774, 9.69, 11.36], [0.174, 2.302, 10.966], [7.784, 0.582, 7.797], [1.443, 4.853, 6.407], [3.001, 4.612, 5.896], [4.472, 4.201, 15.083], [8.394, 4.509, 5.392], [8.338, 4.94, 8.642], [3.43, 1.327, 7.591], [1.965, 6.646, 8.876], [0.536, 7.417, 8.933], [6.997, 9.613, 11.548], [4.382, 4.26, 8.194], [9.617, 4.292, 9.505], [0.031, 8.687, 8.063], [7.431, 8.528, 7.639], [2.312, 9.647, 9.84], [2.364, 8.405, 12.135], [8.268, -0.039, 12.07], [0.649, 3.451, 6.314], [0.347, 5.81, 5.603], [6.94, 9.903, 9.937], [4.195, 2.248, 6.503], [9.213, 5.822, 5.918], [9.158, 5.789, 7.545], [3.351, 3.903, 16.279], [9.852, 1.128, 6.07], [3.689, 5.073, 17.348], [1.033, 1.802, 12.243], [8.248, 0.815, 6.243], [3.086, 7.684, 8.258], [8.273, 8.459, 6.224], [10.147, 2.132, 8.346], [9.707, 10.173, 12.782], [3.426, 3.49, 9.401], [3.798, 1.894, 9.063], [8.494, 4.834, 13.922], [0.174, 9.626, 11.586], [6.074, 5.602, 12.105], [9.335, 0.596, 23.122], [5.411, 9.432, 23.823], [3.489, 2.375, 16.745], [4.138, 2.29, 25.021], [5.61, 5.753, 23.51], [10.553, 0.282, 19.338], [9.636, 7.411, 22.695], [2.885, 3.3, 20.995], [10.355, 5.146, 17.813], [6.424, 5.146, 17.5], [9.701, 7.797, 16.61], [3.031, 7.315, 24.767], [4.224, 3.46, 19.402], [1.243, 3.966, 23.328], [5.504, 2.22, 23.48], [7.965, 0.553, 24.659], [0.573, 5.962, 23.31], [1.398, 6.212, 21.494], [5.673, 9.139, 21.8], [6.885, -0.022, 21.109], [2.791, 3.969, 24.63], [3.592, 9.27, 25.216], [9.118, 3.422, 22.826], [6.607, 4.619, 19.946], [10.672, 2.164, 23.587], [1.843, 0.3, 20.408], [6.21, 7.701, 24.312], [7.059, 5.54, 25.008], [3.997, 3.873, 22.985], [6.525, 3.938, 23.103], [1.826, 6.921, 18.556], [8.925, 9.074, 24.621], [1.336, 7.91, 23.858], [6.243, 8.976, 18.124], [1.348, 1.962, 21.576], [4.348, 1.448, 18.626], [7.874, 3.732, 21.196], [8.186, 7.174, 24.182], [4.841, 7.396, 18.188], [9.334, 2.223, 25.14], [5.97, 0.144, 19.315], [1.66, 2.299, 25.193], [1.761, 5.724, 25.071], [1.315, 0.307, 23.652], [7.27, 6.422, 22.416], [4.889, 5.387, 19.054], [8.649, 2.812, 19.593], [4.03, 5.941, 20.696], [10.422, 9.403, 23.059], [4.064, 7.343, 23.109], [1.174, 9.242, 21.511], [0.499, 5.778, 19.629], [6.348, 10.11, 25.398], [3.063, 8.417, 17.886], [8.525, 9.331, 21.393], [9.221, 5.405, 20.682], [3.08, 9.21, 19.791], [10.056, 9.13, 18.25], [8.376, 7.348, 20.896], [0.449, 1.776, 16.335], [8.097, 3.866, 24.506], [9.92, 7.641, 19.552], [6.628, 0.492, 23.094], [2.286, 1.206, 18.561], [9.851, 5.252, 14.791], [6.858, 2.305, 24.989], [9.489, 5.599, 24.518], [4.014, 0.494, 23.145], [4.216, 5.581, 25.029], [7.207, 3.377, 18.241], [2.89, 0.689, 24.791], [3.649, 1.448, 20.624], [10.587, 3.115, 14.844], [1.883, 4.247, 15.623], [9.542, 9.259, 14.047], [6.751, 7.969, 16.365], [5.331, 7.71, 13.797], [5.964, 2.154, 17.433], [5.189, 2.454, 13.18], [7.116, 7.867, 19.464], [4.929, 9.887, 14.157], [6.673, 2.085, 21.344], [10.646, 2.493, 18.449], [7.077, 8.037, 11.859], [8.244, 9.828, 17.659], [5.642, 10.274, 12.128], [8.177, 9.305, 15.6], [5.116, 6.426, 15.805], [1.329, 9.358, 17.269], [1.16, 6.408, 16.269], [4.29, 10.052, 17.398], [3.174, 0.212, 14.567], [5.543, 1.904, 11.155], [8.465, 3.422, 16.798], [2.241, 0.609, 16.334], [10.412, 1.118, 13.236], [8.431, 5.912, 16.71], [6.481, 2.516, 15.07], [2.942, 7.682, 21.276], [6.676, 0.26, 14.998], [3.588, 3.923, 13.092], [1.453, 3.965, 19.768]]}, "run_times": ["melt and quench of 2 cells with the learned potential PET-MAD, 64 runs (174 atoms): 2,977 to 5,186 s each on 4 vCPUs (AMD EPYC, Intel Xeon).", "r²SCAN relaxation in VASP, 128 runs (174 atoms): 2,202 to 7,858 s each on 16 vCPUs (AMD EPYC, Intel Xeon).", "HSE06 single point in VASP, 4 runs (174 atoms): 1,638 to 2,605 s each on 16 vCPUs (AMD EPYC, Intel Xeon)."]}